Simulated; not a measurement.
{"formula": "CaLaO2(O2)", "space_group": "Cm", "property": "effective masses", "method": {"name": "r²SCAN without spin–orbit coupling or phonons, as the bare bands' conductivity masses, averaged over each edge's carriers at 300 K", "program": "The DFT code and BoltzTraP2 26.3.1", "known_error": "We have no test on magnets, whose masses depend strongly on the functional."}, "notes": ["A carrier's mass is the harmonic mean over directions.", "The distance to the next band is the least at one k-point, among the states within 0.1 eV of the edge.", "A density-of-states mass is that of one band with both spins which would hold as many carriers.", "The moments are held in their order, which a real crystal may have lost at 300 K. Another order, even of nearly the same energy, can halve or double a heavy mass.", "Coordinates of k are in the reciprocal axes of the conventional cell.", "The remaining notes are on the crystal's structure and ground state.", "Where the moments lie on non-metals, the gap in r²SCAN can be far narrower than a hybrid functional's.", "r²SCAN can choose the wrong magnetic order, or give one to a crystal that really has none."], "caution": "Some of these results are doubtful; see the notes after them.", "structure": {"cell": {"a": 6.742, "b": 4.083, "c": 6.808, "beta": 99.55}, "sites": [["Ca", "2a", 0, 0, 0], ["La", "2a", 0.4094, 0, 0.4106], ["O", "2a", 0.0583, 0, 0.3538], ["O", "2a", 0.3554, 0, 0.0703], ["O", "2a", 0.6541, 0, 0.7702], ["O", "2a", 0.7945, 0, 0.6524]], "relaxed_in": "r²SCAN", "starting_structure": "a calculated one from the Alexandria database"}, "values": {"electron_mass_mₑ": 3.0, "electron_masses_by_direction_mₑ": {"at 17° from a": 2.1, "at 17° from the normal to the ab plane": 2.8, "along b": 5.5}, "electron_density_of_states_mass_mₑ": 2.8, "effective_density_of_conduction_states_at_300_K_per_cm3": 1.2e+20, "conduction_bottom_at": "near k = (0, 0.21, 0.5)", "distance_to_the_next_conduction_band_of_its_spin_eV": 4.22, "distance_to_the_conduction_bottom_of_the_other_spin_eV": 4.05, "hole_mass_mₑ": 2.7, "hole_masses_by_direction_mₑ": {"at 20° from the normal to the ab plane": 1.5, "at 20° from a": 3.9, "along b": 5.7}, "hole_density_of_states_mass_mₑ": 1.9, "effective_density_of_valence_states_at_300_K_per_cm3": 6.7e+19, "valence_top_at": "zone-boundary point k = (1, 0, −0.5)", "distance_to_the_next_valence_band_of_its_spin_eV": 0.43, "distance_to_the_valence_top_of_the_other_spin_eV": 0.32}, "ground_state": {"method": "r²SCAN", "program": "dft", "energy_above_hull_meV_per_atom": 113, "magnetic_order": "ferromagnetic", "kind_of_order_is_decided_in_this_method": false}, "notes_on_the_results": {"notes": ["The gap of these bands, 0.19 eV, is well under HSE06's, 1.68, so their edges may be other states than the real ones, or have other shapes.", "The remaining notes are on the crystal's structure and ground state.", "The magnetic order is undecided, since the lowest states are too close to rank with confidence.", "The gap depends on the order: in r²SCAN and on the same k-points, another state, with opposed spins and no net moment, has a gap that is 0.18 eV wider."]}, "run_times": {"this_property": ["r²SCAN single point with band energies, 5 runs (6 atoms, 512 k-points, spin-polarised): from 13 s (bands at 89 k-points) to 35 s (bands at 290 k-points) on 16 vCPUs, summing to 1.9 min.", "r²SCAN single point with band energies (6 atoms, 512 k-points, bands at 1 k-point, spin-polarised): 24 s on 4 vCPUs (AMD EPYC).", "BoltzTraP2, band interpolation and Boltzmann transport (6 atoms, 3 bands, 507 irreducible k-points): 16 s on 4 vCPUs (AMD EPYC).", "Together these used 32 vCPU-minutes."]}}